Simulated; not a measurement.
{"material": "ZrO2 with Y on 3.12% of the cation sites, Sc on 3.12% of the cation sites and compensating vacancies on 1.56% of the O sites, stress-free", "wanted": "its permittivity, stiffness and piezoelectric constants", "series": ["ZrO2 with 1 X on cation sites, 1 Sc on cation sites and 1 anion vacancy, in a cell of 32 formula units, stress-free: the element X changes", "ZrO2 with 1 Y on cation sites, 1 X on cation sites and 1 anion vacancy, in a cell of 32 formula units, stress-free: the element X changes", "Fluorite oxides with 1 Y on cation sites, 1 Sc on cation sites and 1 anion vacancy, in a cell of 32 formula units, stress-free: the host changes", "ZrO2 with n Y on cation sites, n Sc on cation sites and n anion vacancies, in a cell of 32 formula units, stress-free: the number n changes"], "method": "Plane-wave PAW DFT in our DFT code, at 0 K, in a neutral periodic cell of 32 formula units, Zr30YScO63, with a smooth cutoff centred at 570 eV (510 in HSE06). Structures were searched with the learned potential PET-MAD, and relaxed on the forces of r²SCAN+rVV10. The cations are in one fixed quasi-random arrangement. Vacancies and guest anions are on the lowest sites that a search of each stress-free phase found. The search for the tetragonal phase leans against forms in which Hf and Zr lose their eighth bond, so such a form can lie lower. The cell's edges are relaxed and its angles held, but for the monoclinic one. Values in r²SCAN, PBEsol, LDA and HSE06 are each relaxed again in that functional, on its own lattice. Gaps are between the last filled and the first empty level on four k-points that include Γ, after a search for lower electronic states. Optical permittivities and Born charges are by perturbation theory, on k-points that our DFT code refines. The ions' harmonic response, the stiffness and the Berry phases are by finite differences on the k-point (¼, ¼, ¼), and in HSE06 on those four points.", "definitions": "Permittivities are relative and at fixed strain, stiffnesses are at fixed field, and piezoelectric constants are the proper ones. All are those of one domain, with no part from moving walls, hopping defects or a change of phase. Axes 1, 2 and 3 are x, y and z, which lie along or near each cell's a, b and c. In the polar phase a is the long axis, and c points along the polarisation as counted from the fluorite structure. The tetragonal phase has a cell like the fluorite's, and its fourfold axis is that of its largest shift, which is usually a. d33f is along c, with the plane across it clamped. A mean is a third of the trace. The effective polar frequency is that at which one vibration with all the Born charges' strength would give the ions' part of the permittivity. The shifts are means along axis 3, for a field or a strain along it, and linearity is tested only there. Coordinations are Hoppe's effective ones.", "known_errors": ["Mean errors of r²SCAN+rVV10 against measurements at room temperature, with marks that were set beforehand: monoclinic and polar fluorites' static permittivity, 17% on 4 values (mark 25%); bulk yttria-stabilised zirconia's static permittivity, 21% on 4 values (mark 20%) and 44% on 1 change with doping, which misses; doped tetragonal and cubic films' static permittivity, 41% on 6 values (mark 25%), which misses; yttria-stabilised zirconia's optical permittivity, 9% on 1 value (mark 10%).", "For HfO2 and its alloys alone, the sizes were off by these amounts: static permittivity −31 to +145% (8 values).", "For ZrO2 and its alloys alone, the sizes were off by these amounts: static permittivity −11 to +27% (6 values); optical permittivity +9% (1 value).", "Laboratories differ by up to about half on these permittivities. Stiffnesses, piezoelectric constants, strained films and uncompensated vacancies weren't checked against measurements.", "Against denser k-meshes, in one or two doped cells, the semilocal permittivities, stiffnesses and e33 moved by 0.2% at most, and the shears' e by under 2%, but the one k-point splits tetragonal HfO2's two equal principal values by up to 6%.", "In 16 polar cells VASP, along our DFT code's patterns of shifts, differed on average by 2.9% in the ions' part of ε33, 3.7% in e33 and 0.6% in C33.", "In 3 doped hafnias, the standard deviation between two or three quasi-random arrangements was 0 to 2% in the monoclinic phase's mean static permittivity, 1 to 5% in the polar one's, 18 to 39% in the tetragonal one's and 7 to 43% in e33.", "In 5 doped zirconias, the standard deviation between two or three quasi-random arrangements was 0 to 1% in the monoclinic phase's mean static permittivity, 1 to 10% in the polar one's, 2 to 7% in the tetragonal one's and 3 to 32% in e33."], "phases": {"polar orthorhombic (Pca2₁)": {"mean_static_permittivity": {"r²SCAN+rVV10": 24.8, "r²SCAN": 25.6, "PBEsol": 26.1, "LDA": 24.5, "HSE06": 24.5}, "static_permittivity_11_22_33": {"r²SCAN+rVV10": [21.0, 26.1, 27.2], "r²SCAN": [21.6, 27.2, 28.0], "PBEsol": [22.3, 28.0, 28.0], "LDA": [20.9, 26.1, 26.4], "HSE06": [20.7, 26.0, 26.9]}, "mean_optical_permittivity": {"r²SCAN+rVV10": 4.98, "r²SCAN": 4.96, "PBEsol": 5.43, "LDA": 5.41, "HSE06": 4.61}, "e33_C_per_m2": {"r²SCAN+rVV10": -1.46, "r²SCAN": -1.27, "PBEsol": -1.37, "LDA": -1.6, "HSE06": -1.19}, "e31_C_per_m2": {"r²SCAN+rVV10": -1.34, "r²SCAN": -1.6, "PBEsol": -1.26, "LDA": -0.88, "HSE06": -1.67}, "e32_C_per_m2": {"r²SCAN+rVV10": -1.67, "r²SCAN": -1.65, "PBEsol": -1.56, "LDA": -1.51, "HSE06": -1.56}, "e15_C_per_m2": {"r²SCAN+rVV10": -0.19, "r²SCAN": -0.24, "PBEsol": -0.2, "LDA": -0.12, "HSE06": -0.26}, "e24_C_per_m2": {"r²SCAN+rVV10": 0.73, "r²SCAN": 0.72, "PBEsol": 0.77, "LDA": 0.78, "HSE06": 0.64}, "d33_pm_per_V": {"r²SCAN+rVV10": -2.4, "r²SCAN": -1.6, "PBEsol": -2.3, "LDA": -3.3, "HSE06": -1.3}, "d31_pm_per_V": {"r²SCAN+rVV10": -1.8, "r²SCAN": -3.1, "PBEsol": -1.7, "LDA": 0.0, "HSE06": -3.6}, "d32_pm_per_V": {"r²SCAN+rVV10": -2.9, "r²SCAN": -2.7, "PBEsol": -2.8, "LDA": -2.8, "HSE06": -2.3}, "d15_pm_per_V": {"r²SCAN+rVV10": -2.4, "r²SCAN": -3.3, "PBEsol": -2.6, "LDA": -1.4, "HSE06": -3.5}, "d24_pm_per_V": {"r²SCAN+rVV10": 8.9, "r²SCAN": 9.1, "PBEsol": 10.1, "LDA": 9.8, "HSE06": 7.7}, "d33f_pm_per_V": {"r²SCAN+rVV10": -3.9, "r²SCAN": -3.37, "PBEsol": -3.79, "LDA": -4.28, "HSE06": -3.04}, "C11_C22_C33_GPa": {"r²SCAN+rVV10": [361, 377, 373], "r²SCAN": [341, 375, 376], "PBEsol": [350, 365, 362], "LDA": [384, 383, 374], "HSE06": [339, 390, 392]}, "C23_C13_C12_GPa": {"r²SCAN+rVV10": [127, 112, 145], "r²SCAN": [126, 104, 135], "PBEsol": [126, 113, 143], "LDA": [134, 130, 163], "HSE06": [130, 102, 133]}, "C44_C55_C66_GPa": {"r²SCAN+rVV10": [81, 81, 114], "r²SCAN": [80, 75, 109], "PBEsol": [76, 76, 109], "LDA": [80, 84, 117], "HSE06": [83, 74, 110]}, "Hill_bulk_and_shear_moduli_GPa": {"r²SCAN+rVV10": [209, 102], "r²SCAN": [202, 99], "PBEsol": [204, 96], "LDA": [222, 102], "HSE06": [205, 101]}, "gap_eV": {"r²SCAN+rVV10": 3.8, "r²SCAN": 3.87, "PBEsol": 3.42, "LDA": 3.38, "HSE06": 5.02}, "lattice_constants_A": {"r²SCAN+rVV10": [5.27, 5.071, 5.104], "r²SCAN": [5.286, 5.081, 5.118], "PBEsol": [5.256, 5.06, 5.091], "LDA": [5.211, 5.026, 5.052], "HSE06": [5.268, 5.067, 5.103]}, "what_explains_them_in_r²SCAN+rVV10": {"volume_per_cation_site_A3": 34.1, "density_g_per_cm3": 5.902, "by_element": {"Y": {"coordination": 6.8, "bond_A": 2.266, "bader_charge_e": 2.25, "mean_born_charge_e": 4.01, "shift_against_O_pm_per_MV_per_cm": 1.05, "shift_against_O_pm_per_percent_of_strain": -1.56}, "Zr": {"coordination": 6.7, "bond_A": 2.144, "bader_charge_e": 2.69, "mean_born_charge_e": 5.34, "shift_against_O_pm_per_MV_per_cm": 0.92, "shift_against_O_pm_per_percent_of_strain": -1.08}, "Sc": {"coordination": 5.8, "bond_A": 2.117, "bader_charge_e": 2.09, "mean_born_charge_e": 3.84, "shift_against_O_pm_per_MV_per_cm": 1.13, "shift_against_O_pm_per_percent_of_strain": -1.56}, "O": {"coordination": 3.4, "bond_A": 2.145, "bader_charge_e": -1.35, "mean_born_charge_e": -2.67}}, "largest_shear_stress_that_the_held_shape_leaves_GPa": 0.8, "anions'_mean_polar_shift_A": 0.271, "vacancies'_and_guest_anions'_sites": [{"what": "anion vacancy", "bonded_sites": ["Sc", "Zr", "Zr"], "nearest_dopant_A": 2.0}], "effective_polar_frequency_per_cm": 303, "ions'_part_of_the_permittivity_33": {"linear": 22.3, "between fields of ±1 MV/cm": 22.3}, "with_the_ions_clamped": {"e33_C_per_m2": 0.62, "C33_GPa": 418}, "ions'_part_of_e33_C_per_m2": {"linear": -2.07, "between strains of ±0.5%": -2.08}}}, "tetragonal (P4₂/nmc)": {"mean_static_permittivity": {"r²SCAN+rVV10": 43.9, "r²SCAN": 51.1, "PBEsol": 47.3, "LDA": 37.3, "HSE06": 47.8}, "static_permittivity's_principal_values": {"r²SCAN+rVV10": [19.7, 53.3, 58.6], "r²SCAN": [19.5, 63.3, 70.7], "PBEsol": [21.2, 56.5, 64.1], "LDA": [21.9, 43.3, 46.9], "HSE06": [19.7, 58.7, 65.0]}, "mean_optical_permittivity": {"r²SCAN+rVV10": 5.05, "r²SCAN": 5.02, "PBEsol": 5.52, "LDA": 5.53, "HSE06": 4.68}, "Hill_bulk_and_shear_moduli_GPa": {"r²SCAN+rVV10": [189, 73]}, "gap_eV": {"r²SCAN+rVV10": 4.49, "r²SCAN": 4.5, "PBEsol": 3.92, "LDA": 3.89, "HSE06": 5.64}, "lattice_constants_A": {"r²SCAN+rVV10": [5.184, 5.088, 5.089], "r²SCAN": [5.209, 5.1, 5.101], "PBEsol": [5.162, 5.076, 5.076], "LDA": [5.097, 5.037, 5.038], "HSE06": [5.184, 5.083, 5.083]}, "share_of_Hf_and_Zr_with_eight_bonds_of_those_that_vacancies_allow": {"r²SCAN+rVV10": 1.0, "r²SCAN": 1.0, "PBEsol": 1.0, "LDA": 1.0, "HSE06": 1.0}, "what_explains_them_in_r²SCAN+rVV10": {"volume_per_cation_site_A3": 33.56, "density_g_per_cm3": 5.997, "by_element": {"Y": {"coordination": 7.7, "bond_A": 2.317, "bader_charge_e": 2.26, "mean_born_charge_e": 4.0, "shift_against_O_pm_per_MV_per_cm": 1.07}, "Zr": {"coordination": 6.7, "bond_A": 2.157, "bader_charge_e": 2.7, "mean_born_charge_e": 5.43, "shift_against_O_pm_per_MV_per_cm": 2.02}, "Sc": {"coordination": 6.0, "bond_A": 2.14, "bader_charge_e": 2.11, "mean_born_charge_e": 3.92, "shift_against_O_pm_per_MV_per_cm": 1.97}, "O": {"coordination": 3.4, "bond_A": 2.161, "bader_charge_e": -1.35, "mean_born_charge_e": -2.71}}, "largest_shear_stress_that_the_held_shape_leaves_GPa": 0.4, "anions'_mean_tetragonal_shift_along_a_b_c_A": [0.24, 0.02, 0.02], "vacancies'_and_guest_anions'_sites": [{"what": "anion vacancy", "bonded_sites": ["Sc", "Zr", "Zr", "Zr"], "nearest_dopant_A": 2.1}], "effective_polar_frequency_per_cm": 219, "ions'_part_of_the_permittivity_33": {"linear": 50.8, "between fields of ±1 MV/cm": 50.6}}}, "monoclinic (P2₁/c)": {"mean_static_permittivity": {"r²SCAN+rVV10": 19.4, "r²SCAN": 19.8, "PBEsol": 20.3, "LDA": 19.1, "HSE06": 19.0}, "static_permittivity's_principal_values": {"r²SCAN+rVV10": [16.2, 20.3, 21.8], "r²SCAN": [16.6, 20.7, 22.2], "PBEsol": [16.9, 21.2, 22.9], "LDA": [15.9, 19.9, 21.6], "HSE06": [16.3, 19.7, 21.1]}, "mean_optical_permittivity": {"r²SCAN+rVV10": 4.82, "r²SCAN": 4.78, "PBEsol": 5.22, "LDA": 5.22, "HSE06": 4.45}, "Hill_bulk_and_shear_moduli_GPa": {"r²SCAN+rVV10": [171, 90]}, "gap_eV": {"r²SCAN+rVV10": 3.97, "r²SCAN": 4.01, "PBEsol": 3.54, "LDA": 3.52, "HSE06": 5.15}, "lattice_constants_A": {"r²SCAN+rVV10": [5.296, 5.145, 5.232], "r²SCAN": [5.329, 5.167, 5.231], "PBEsol": [5.297, 5.143, 5.214], "LDA": [5.242, 5.099, 5.183], "HSE06": [5.323, 5.164, 5.204]}, "what_explains_them_in_r²SCAN+rVV10": {"angles_deg": [90.0, 90.0, 99.2], "volume_per_cation_site_A3": 35.18, "density_g_per_cm3": 5.72, "by_element": {"Y": {"coordination": 6.7, "bond_A": 2.255, "bader_charge_e": 2.24, "mean_born_charge_e": 3.98, "shift_against_O_pm_per_MV_per_cm": 0.5}, "Zr": {"coordination": 6.7, "bond_A": 2.14, "bader_charge_e": 2.68, "mean_born_charge_e": 5.27, "shift_against_O_pm_per_MV_per_cm": 0.57}, "Sc": {"coordination": 5.9, "bond_A": 2.113, "bader_charge_e": 2.09, "mean_born_charge_e": 3.8, "shift_against_O_pm_per_MV_per_cm": 0.49}, "O": {"coordination": 3.4, "bond_A": 2.143, "bader_charge_e": -1.34, "mean_born_charge_e": -2.63}}, "largest_shear_stress_that_the_held_shape_leaves_GPa": 0.7, "vacancies'_and_guest_anions'_sites": [{"what": "anion vacancy", "bonded_sites": ["Sc", "Zr", "Zr"], "nearest_dopant_A": 2.1}], "effective_polar_frequency_per_cm": 347, "ions'_part_of_the_permittivity_33": {"linear": 15.4, "between fields of ±1 MV/cm": 15.4}}}}, "changes": {"from": "ZrO2, stress-free", "the polar phase's mean static permittivity": {"r²SCAN+rVV10": -0.2, "r²SCAN": -0.2, "PBEsol": -0.3, "LDA": 0.0, "HSE06": -0.3, "methods_agree_on_the_sign": "too close to tell"}, "the polar phase's e33, in C/m²": {"r²SCAN+rVV10": 0.2, "r²SCAN": 0.21, "PBEsol": 0.19, "LDA": 0.18, "HSE06": 0.22, "methods_agree_on_the_sign": "yes"}, "the polar phase's d33 with its plane clamped, in pm/V": {"r²SCAN+rVV10": 0.53, "r²SCAN": 0.53, "PBEsol": 0.5, "LDA": 0.48, "HSE06": 0.52, "methods_agree_on_the_sign": "yes"}, "the tetragonal phase's mean static permittivity": {"r²SCAN+rVV10": -4.8, "r²SCAN": -5.7, "PBEsol": -4.2, "LDA": -2.9, "HSE06": -4.5, "methods_agree_on_the_sign": "yes"}, "the monoclinic phase's mean static permittivity": {"r²SCAN+rVV10": -0.4, "r²SCAN": -0.3, "PBEsol": -0.3, "LDA": -0.4, "HSE06": -0.2, "methods_agree_on_the_sign": "too close to tell"}}, "r²SCAN+rVV10_structure_of_the_polar_phase": {"cell_A": [[10.541, 0.0, 0.0], [0.0, 10.141, 0.0], [0.0, 0.0, 10.208]], "fractional_positions": {"Y": "0.9880 0.9956 0.9972", "Zr": "0.9837 0.9911 0.5024; 0.0129 0.7538 0.7511; 0.0160 0.7590 0.2505; 0.9821 0.4920 0.9982; 0.9837 0.4917 0.4993; 0.0174 0.2564 0.7509; 0.0164 0.2606 0.2502; 0.7644 0.9881 0.7476; 0.7669 0.9950 0.2547; 0.7411 0.7674 0.0168; 0.7359 0.7563 0.5001; 0.7653 0.4924 0.2511; 0.7352 0.2592 0.0017; 0.7340 0.2563 0.4980; 0.4845 0.9930 0.9961; 0.4840 0.9956 0.4970; 0.4980 0.7640 0.7399; 0.5135 0.7597 0.2491; 0.4879 0.4914 0.0021; 0.4874 0.4898 0.5032; 0.5180 0.2593 0.7521; 0.5144 0.2594 0.2496; 0.2596 0.9929 0.7494; 0.2650 0.9925 0.2480; 0.2339 0.7571 0.9995; 0.2318 0.7584 0.4981; 0.2674 0.4889 0.7509; 0.2666 0.4927 0.2518; 0.2337 0.2626 0.0047; 0.2345 0.2584 0.4994", "Sc": "0.7767 0.4692 0.7395", "O": "0.8579 0.8496 0.8734; 0.8824 0.8521 0.6254; 0.8665 0.8569 0.3778; 0.8790 0.8540 0.1326; 0.9160 0.5928 0.8229; 0.8182 0.5886 0.5687; 0.9334 0.5912 0.3206; 0.8150 0.5916 0.0708; 0.8721 0.3457 0.8747; 0.8859 0.3507 0.6223; 0.8644 0.3574 0.3743; 0.8843 0.3611 0.1254; 0.9303 0.0865 0.8013; 0.8114 0.0846 0.5643; 0.9336 0.0928 0.3229; 0.8123 0.0970 0.0791; 0.6148 0.8621 0.8730; 0.6294 0.8919 0.6240; 0.6141 0.8924 0.3748; 0.6332 0.9007 0.1256; 0.5752 0.6525 0.5858; 0.6829 0.6610 0.3208; 0.5728 0.6590 0.0699; 0.6212 0.3983 0.8736; 0.6351 0.3873 0.6234; 0.6154 0.3950 0.3744; 0.6339 0.3935 0.1259; 0.6790 0.1509 0.8267; 0.5657 0.1583 0.5719; 0.6795 0.1603 0.3215; 0.5623 0.1623 0.0681; 0.3606 0.8577 0.8708; 0.3788 0.8600 0.6191; 0.3638 0.8569 0.3715; 0.3877 0.8574 0.1204; 0.4434 0.5933 0.8243; 0.3230 0.5966 0.5773; 0.4343 0.5939 0.3262; 0.3211 0.5931 0.0736; 0.3694 0.3566 0.8752; 0.3860 0.3567 0.6254; 0.3668 0.3581 0.3761; 0.3833 0.3577 0.1262; 0.4341 0.0865 0.8159; 0.3152 0.0918 0.5699; 0.4331 0.0917 0.3199; 0.3180 0.0899 0.0679; 0.1179 0.8847 0.8681; 0.1318 0.8926 0.6223; 0.1144 0.8947 0.3743; 0.1399 0.8878 0.1274; 0.1808 0.6515 0.8219; 0.0682 0.6570 0.5719; 0.1822 0.6585 0.3225; 0.0642 0.6610 0.0681; 0.1182 0.3943 0.8757; 0.1363 0.3938 0.6261; 0.1163 0.3944 0.3757; 0.1349 0.4029 0.1264; 0.1806 0.1566 0.8271; 0.0677 0.1596 0.5694; 0.1850 0.1607 0.3204; 0.0721 0.1719 0.0771"}}, "run_times": ["one phase's search with PET-MAD, and its r²SCAN+rVV10 relaxations in our DFT code, 6 runs (95 atoms): 601 to 2,305 s each on 8 vCPUs (AMD EPYC, AMD EPYC 9755, Intel Xeon).", "r²SCAN+rVV10 relaxations and responses to fields and strains, for 3 phases, in our DFT code (95 atoms): 2,617 s on 16 vCPUs (Intel Xeon).", "the phases relaxed again in r²SCAN, in our DFT code, with steps from PET-MAD (95 atoms): 234 s on 8 vCPUs (AMD EPYC 9755).", "r²SCAN relaxations and responses to fields and strains, for 3 phases, in our DFT code (95 atoms): 2,488 s on 16 vCPUs (Intel Xeon).", "the phases relaxed again in PBEsol, in our DFT code, with steps from PET-MAD (95 atoms): 206 s on 8 vCPUs (AMD EPYC 9755).", "PBEsol relaxations and responses to fields and strains, for 3 phases, in our DFT code (95 atoms): 1,622 s on 16 vCPUs (Intel Xeon).", "the phases relaxed again in LDA, in our DFT code, with steps from PET-MAD (95 atoms): 191 s on 8 vCPUs (AMD EPYC 9755).", "LDA relaxations and responses to fields and strains, for 3 phases, in our DFT code (95 atoms): 2,567 s on 16 vCPUs (Intel Xeon).", "HSE06 relaxations and responses to fields and strains, for 3 phases, in our DFT code (95 atoms): 13,612 s on 16 vCPUs (Intel Xeon)."]}